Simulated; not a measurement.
{"property": "binding of a point defect to a dislocation", "host": "CdTe", "host_structure": "zinc-blende", "dislocation": "perfect screw dislocation", "burgers_vector": "1/2⟨110⟩, 4.64 Å long", "line": "⟨110⟩", "form": "shuffle set, in the middle of a six-membered ring (rings as seen along the line)", "defect": "In in place of Cd", "series": ["Substitutes for Cd, and its vacancy, at the perfect screw dislocation (shuffle set) in CdTe, by defect", "In in place of Cd at the dislocations of CdTe, by dislocation"], "definition": "The defect's energy in the perfect crystal less that at its best place found at the core, each over the same cell without it, so that a positive value means attraction. The defect is defined by the atoms added and removed, and may take any shape. The main value has the Fermi level at the middle of each method's own gap, and on each side the charge that HSE06 makes stable there, among those found. The cores' own bands keep their filling.", "cell": "A periodic cell of 576 atoms, 18.5 Å long along the line, has two straight dislocations of opposite sign. Each lies 23 Å from the nearest other, and the cell was strained to cancel its mean stress, except along the line. They were begun undissociated, and the cell is too small for widely split partials. One dislocation takes the defect.", "method": "Plane-wave PAW DFT in our DFT code, at 0 K, with no vibrations or spin–orbit coupling. Every run has a cutoff of 330 eV (the middle of its fade, and below the program's default for many elements), with our DFT code's larger frozen core for Cd and Te, and Gaussian smearing of 0.01 eV. r²SCAN relaxed the structures, at its own lattice. The values in HSE06 and a dielectric-dependent r²SCAN hybrid (13.3% exact exchange, which is 1/ε∞ in r²SCAN) are single points on those. Each supercell's energy follows our DFT code's search for lower electronic states, magnetic ones included. The reference is a perfect supercell of 576 atoms with the same length along the line. Forces are under 0.02 eV/Å, at the k-point (¼, ¼, ¼). Charged cells have Kumagai and Oba's correction, with r²SCAN's static permittivity (a mean of 10.7), and the two cells are aligned by the potential at the atoms farthest from the cores. A charge counts only where our own test finds its carriers bound to the defect, and not spread through the cell or along a core. A carrier that only a hybrid's own relaxation would trap is missed.", "search": "At the core the learned potential PET-MAD made 57 relaxations, from unlike sites and from random leaps. At each charge of the main search another learned potential relaxed 36 starts. DFT relaxed 20 structures: the lowest of those and some sites picked for their strain or bonding, and at other charges its own lowest and some with a bond opened. The perfect crystal was searched likewise, with 4 in DFT.", "known_errors": "This kind of calculation missed its small check against measurements. In Si, r²SCAN binds neutral O 44% and neutral B 90% more strongly than measured, and neutral Au 53% more weakly, though measurements average over sites. A weaker check of sites, mostly against images of nitride alloys, passed with 9 of 10: in eight cases in GaN, AlN and diamond (four from one experiment) r²SCAN puts the solute on the observed side of the core, as its size alone would, and in GaN it picks the dislocation that gathers more Al, but not the one that gathers more Mg. Binding energies in other hosts, and the charge levels, are unchecked. In 15 repeats, a cell with 1.8 times the atoms changed r²SCAN's binding by 0.025 eV (3%) on average, and by up to 0.08 eV (20%) for a charged dopant in GaAs. In 5, a longer line changed it by 0.016 eV (1%) on average. In 29 random cases, two searches from different seeds, one twice as wide and neither with exchanges of atoms, gave main values within 0.05 eV in 25. For a vacancy and an interstitial in SiC they differed by 0.6 and 0.7 eV (19 and 66%). In 6 cases the energy at some charge differed by over 0.1 eV, so the other charges and the levels are less sure. On 67 bindings in 14 semiconductors, r²SCAN in VASP differed by 0.024 eV (2%) on average, and at most by 0.18 eV (43%), for Cu in InP. That leaves out five in which VASP ended in another spin state, and those in which it gave no value. In 58 tests of r²SCAN, PBEsol and RPBE on small cells, these settings gave forces within 0.5% of those at 600 eV with the default cores.", "charge": {"at_the_core": 1, "in_the_perfect_crystal": 1}, "binding_energy_eV": {"r²SCAN": 0.05, "HSE06": 0.06, "dielectric-dependent r²SCAN hybrid": 0.05}, "agreement": "All find attraction. They span 0.01 eV, or 19% of their mean size.", "by_charge": {"+1": {"r²SCAN at the core": "4 Te at 2.83 Å, 0.0 μB", "r²SCAN in the perfect crystal": "4 Te at 2.83 Å, 0.0 μB", "binding_eV": {"r²SCAN": 0.05, "HSE06": 0.06}}, "0": {"r²SCAN at the core": "4 Te at 2.82–3.30 Å, 1.0 μB", "r²SCAN in the perfect crystal": "leaves electrons in a band"}, "−1": {"r²SCAN at the core": "1 Cd + 3 Te at 2.77–2.99 Å, 0.0 μB", "r²SCAN in the perfect crystal": "leaves electrons in a band"}, "−3": {"r²SCAN at the core": "leaves electrons in a band", "r²SCAN in the perfect crystal": "not calculated"}}, "charge_levels": {"about": "Transitions between the charges that count, in eV above the perfect crystal's valence edge, so with no shallow, hydrogen-like ones. HSE06 has only the charges that r²SCAN makes stable, or nearly so, in or near its gap, at the core or in the crystal. The core's are given only within the window in which the clean core stays neutral, as judged by the clean array's bands and by opening a bond to trap two carriers. Here it's narrowed by a deeper trap, which separate runs found by relaxing a guest's charged form without the guest.", "r²SCAN": {"crystal's_gap": 1.17, "in_the_perfect_crystal": "none found", "window": [0.12, 1.07], "at_the_core": {"+1/−1": 0.98}, "binding_eV_with_the_Fermi_level_at_the_window's_ends": [0.05, 0.23]}, "HSE06": {"crystal's_gap": 1.52, "in_the_perfect_crystal": "none found", "window": [0.25, 1.41], "at_the_core": {"+1/−1": 1.2}, "binding_eV_with_the_Fermi_level_at_the_window's_ends": [0.06, 0.48]}}, "by_place": {"about": "r²SCAN's binding at each unlike place that it relaxed, with the charge +1 there and in the perfect crystal.", "columns": ["x from the core's middle (Å)", "y", "the clean site's volume (% over the crystal's)", "nearest atoms", "binding (eV)"], "rows": [[-4.2, 2.9, -2.5, "4 Te at 2.83 Å", 0.05], [3.9, 2.7, 0.3, "4 Te at 2.79–2.86 Å", 0.03], [12.2, -8.5, -0.1, "4 Te at 2.82–2.83 Å", 0.0, "between the dislocations"], [1.5, -1.0, -0.9, "4 Te at 2.82–2.87 Å", 0.0], [-5.2, -4.6, 0.6, "4 Te at 2.81–2.86 Å", -0.02], [-0.2, 2.8, -0.3, "4 Te at 2.79–2.94 Å", -0.03]]}, "structures_in_r²SCAN": {"about": "Of the main states. Atoms are given in Å from the guest, with z along the line, and at the core y normal to {111}. The crystal's nearest neighbours are 2.84 Å apart. A Löwdin charge depends on its basis, and suits only a comparison of the two places.", "clean_core": {"period_ang": 4.64, "in_9.27_ang_of_line": {"rings_of_3_4_5_or_7_atoms": {}, "atoms_without_their_four_usual_neighbours": {}}, "shortest_and_longest_bonds_ang": {"Cd–Te": [2.8, 3.01]}, "least_and_greatest_bond_angle_deg": [89, 134]}, "at_the_core": {"ang_from_the_core's_middle": 5.1, "clean_site's_Voronoi_volume_percent_over_the_crystal's": -2.5, "clean_site's_neighbours": {"Te": 4}, "electron's_potential_energy_at_the_clean_site_over_the_far_atoms'_eV": 0.01, "nearest_atoms": "4 Te at 2.83 Å", "ang_off_its_site": 0.01, "host_atoms_that_moved_over_0.3_bonds": 0, "Lowdin_charge_e": 0.16, "moment_added_to_the_cell_muB": 0.0, "charge_correction_eV": 0.06, "atoms": ["In 0.00 0.00 0.00", "Te -2.64 -0.98 0.23", "Te -0.01 2.82 -0.23", "Te 1.35 -1.01 -2.28", "Te 1.39 -0.93 2.28", "Cd 1.56 -3.79 -1.29", "Cd 4.07 -0.11 1.38", "Cd -1.39 3.76 2.14", "Cd -4.00 0.00 -2.15", "Cd -2.46 -3.82 0.86", "Cd 2.72 3.68 -0.75", "Cd -0.02 0.00 4.66", "Cd -0.01 0.02 -4.66", "Cd -4.00 -0.01 2.58", "Cd -1.38 3.76 -2.59", "Te -1.10 -4.74 -1.42", "Te 4.03 2.72 1.54"]}, "in_the_perfect_crystal": {"nearest_atoms": "4 Te at 2.83 Å", "ang_off_its_site": 0.0, "host_atoms_that_moved_over_0.3_bonds": 0, "Lowdin_charge_e": 0.19, "moment_added_to_the_cell_muB": 0.0, "charge_correction_eV": 0.06, "atoms": ["In 0.00 0.00 0.00", "Te -2.67 -0.94 0.00", "Te 0.00 2.83 0.00", "Te 1.33 -0.94 2.31", "Te 1.33 -0.94 -2.31", "Cd 4.06 0.02 -2.30", "Cd -1.36 3.79 -2.37", "Cd 1.33 -3.84 -2.30", "Cd 4.06 0.02 2.30", "Cd -4.03 0.02 2.37", "Cd -2.66 -3.84 0.00", "Cd 2.73 3.79 0.00", "Cd 1.33 -3.84 2.30", "Cd -4.03 0.02 -2.37", "Cd -1.36 3.79 2.37", "Cd -0.03 0.02 -4.67", "Cd -0.03 0.02 4.67"]}}, "run_times": ["r²SCAN relaxation of the host alone in the dipole's cell, with a search for lower electronic states, in our DFT code (576 atoms): 68 s on one H100.", "a search of a defect's sites and shapes, with the learned potential PET-MAD, 2 runs (576 atoms): 123 to 129 s each on 16 vCPUs (Intel Xeon).", "r²SCAN relaxation of the defect in the dipole's cell, with a search for lower electronic states, in our DFT code, 20 runs (576 atoms): 66 to 164 s each on one H100.", "relaxations with a learned potential, and not DFT, 7 runs (576 atoms): 3 to 14 s each on one shared H100.", "r²SCAN relaxation of the host after the guest has left, in the dipole's cell, with a search for lower electronic states, in our DFT code, 3 runs (576 atoms): 84 to 86 s each on one H100.", "HSE06 single point of the defect in the dipole's cell, with a search for lower electronic states, in our DFT code, 2 runs (576 atoms): 159 to 163 s each on one H100.", "HSE06 single point of the host alone in the dipole's cell, with a search for lower electronic states, in our DFT code (576 atoms): 155 s on one H100.", "r²SCAN relaxation of carriers that the clean core traps, in the dipole's cell, with a search for lower electronic states, in our DFT code (576 atoms): 76 s on one H100.", "r²SCAN relaxation of carriers that the clean core traps, in the dipole's cell, with a search for lower electronic states, in our DFT code (576 atoms): 81 s on one H200.", "dielectric-dependent r²SCAN hybrid single point of the defect in the dipole's cell, with a search for lower electronic states, in our DFT code (576 atoms): 223 s on one H100.", "dielectric-dependent r²SCAN hybrid single point of the host alone in the dipole's cell, with a search for lower electronic states, in our DFT code (576 atoms): 225 s on one H100.", "r²SCAN relaxation of the host alone in the perfect supercell, with a search for lower electronic states, in our DFT code (576 atoms): 61 s on one H100.", "r²SCAN relaxation of the defect in the perfect supercell, with a search for lower electronic states, in our DFT code, 4 runs (576 atoms): 66 to 104 s each on one H100.", "HSE06 single point of the defect in the perfect supercell, with a search for lower electronic states, in our DFT code (576 atoms): 178 s on one H100.", "HSE06 single point of the host alone in the perfect supercell, with a search for lower electronic states, in our DFT code (576 atoms): 135 s on one H200.", "dielectric-dependent r²SCAN hybrid single point of the defect in the perfect supercell, with a search for lower electronic states, in our DFT code (576 atoms): 246 s on one H100.", "dielectric-dependent r²SCAN hybrid single point of the host alone in the perfect supercell, with a search for lower electronic states, in our DFT code (576 atoms): 201 s on one H200."]}